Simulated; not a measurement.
{"step": "MoO2Br2* → MoO2Br* + Br*", "covered_by": "Cl*, 10 in the cell, or 7.4 a nm²", "face": "Mo₃Si(110)", "about": "Part of a network of reactions for the thermal atomic layer deposition of Mo3Si on itself. The slab was cut from the crystal at rev-vdW-DF2's lattice (a = 4.891 Å), and is 6.7 Å thick, with its lowest 44% of atoms held and Si outermost. In rev-vdW-DF2 it had the lowest surface energy of 15 endings of 5 low-index faces that aren't polar, each in its smallest cell, at chemical potentials midway between those of the film's equilibria with its two neighbouring solids. In rev-vdW-DF2's tests of this slab with Cl, CO and an adatom, a finer k-mesh than the energies' moved an energy of adsorption by up to 0.008 eV (0.5%), a wider cell (where the site was the same) by 0.005 eV (0.3%), and more held layers by 0.05 eV (3.1%), where the percentages are of those energies' mean size.", "method": "Plane-wave PAW DFT in our DFT code. rev-vdW-DF2 made the structures and vibrations, from starts that learned potentials proposed, and r²SCAN+rVV10, optB88-vdW and RPBE are single points on those structures. optB88-vdW is close kin to rev-vdW-DF2, so their agreement shows little. RPBE has no dispersion, so it binds large fragments too weakly, to the slab and to each other. A star marks what is adsorbed. Energies are electronic, with no zero-point energy unless they say so. PET-MAD ran with D3 dispersion. The slab is Mo48Si24, with its lowest 32 atoms held, in a cell of 1.35 nm² by 22.5 Å, with a dipole correction. Its k-mesh is 2×2 shifted for structures and 3×3 shifted for energies, which are extrapolated from a Gaussian smearing of 0.2 eV. Each energy had a search for lower electronic states. rev-vdW-DF2's also tested for a magnet, and the other methods have spin only where it found one. In a bond or a structure the slab's atoms are marked (s) and the layer's (l), and z is from the slab's highest atom under the layer alone. Atoms count as bonded within 1.22 times the sum of their covalent radii plus 0.1 Å, and hollows of different stacking aren't told apart. Wavenumbers are with the slab held still, so by the reduced mass the stretch of a bond to one of its atoms is too low, by up to about half where that atom is much the lighter. The layer is held still too, so the stretch of a heavy atom's bond to one of its light atoms can be several times too low. The layer's copies are spectators, and whatever the equation names is added to them. Every structure has that same count, which stay whole on the slab but are arranged anew, and its energy is taken against the layer alone, as its own search arranged it, which needn't be the lowest way. What is added can squeeze the spectators into the rest of a small cell, which can cost more than on a wide face at this coverage. Only a metal atom that is added, bare or in a complex, may bond to spectators, and not if one of its ligands is their like. Any other bond to one counts as another species, and so as another step. Whether such a layer would form, or last at a process's temperature, isn't tested here. Each reactant and product is at its lowest found, in a cell of its own with the whole layer. But MoO2Br2* was sought by landing the free molecule, so a lower form may lie behind a barrier. A path may pass through such a form, and the values still count from the given one.", "the_layer_alone_in_rev-vdW-DF2": {"copies_by_their_bonds": {"Cl to 1 Mo and 1 Si": 6, "Cl to 1 Mo": 2, "Cl to 1 Si": 2}}, "search": "The learned potential PET-MAD began 18 scans and 40 guesses with the bonds half made, tried tops in 64 further arrangements of the spectators, and refined the lowest. DFT tried 3 of its lowest paths, and a lower one may exist. Moves between sites, of the spectators too, are taken to be faster than the step.", "known_errors": ["Against 15 barriers of small molecules on Ru, Rh, Ir and NiAl, derived from measurements (three are those of functionals that match molecular beams, one of them RPBE), the mean absolute error was 0.41 eV (46% of the mean size) in rev-vdW-DF2, 0.50 (55%) in r²SCAN+rVV10, 0.35 (39%) in optB88-vdW and 0.16 (18%) in RPBE. On average rev-vdW-DF2 put the 7 from the gas 0.56 eV (77%) too low, the 5 splittings on the surface 0.29 eV (31%) too low and the 3 recombinations 0.28 eV (22%) too high. In rev-vdW-DF2, 29 differences between them of over 0.2 eV (0.87 on average) were 58% off, and 86% had the right sign. So rev-vdW-DF2 missed our pass mark (0.2 eV and 25%, with differences under 50% off and 85% right in sign). RPBE met it. Trends between faces are barely tested. No measured case had a halogen, a precursor or a large ligand, or was on Mo or a silicide.", "In all 26 whole reactions that were checked against tabulated enthalpies (of metal halides, carbonyls and RuO₄), all four methods put the way from the gaseous precursor to the film too far uphill, by a mean 1.6 to 1.9 eV a molecule (47% to 57% of the mean size). Their spread doesn't show this error, and how it's shared among the steps is unknown.", "That check is of clean faces. Among spectators only two values were checked, water's binding among O on Ru and CO's barrier to burning among O on Rh (with 0.44 of a layer, against the measured 0.5), and the mean absolute error was 0.18 eV (20% of the mean size) in rev-vdW-DF2, 0.33 (37%) in r²SCAN+rVV10, 0.18 (21%) in optB88-vdW and 0.27 (30%) in RPBE. These are too few for a pass.", "A lower arrangement may exist. A fragment that is no step's reactant has seldom had such a start.", "Of 161 random states and tops on covered faces, a search twice as long from another seed found one lower by over 0.1 eV for 29 (18%), by 1.12 eV at most, and only a higher one for 25. It found one for 1 of the 2 that had none.", "In 14 random cases with no spin in the narrower cells, VASP's r²SCAN+rVV10 gave the saddles' heights over their two ends within 0.008 eV of this program's on average (1.0% of their mean size), and 0.04 eV at worst."], "outcome": "On the lowest proposed path DFT found no saddle, and its start relaxed straight to the products. The top is no stationary point: DFT relaxed it with its reacting coordinates held where PET-MAD's path was highest, and with springs on any other bond within the adsorbate that was about to part.", "top_above_the_reactants_eV": {"covered": {"r²SCAN+rVV10": 0.65, "optB88-vdW": 0.91, "RPBE": 1.89}, "clean": {"rev-vdW-DF2": 0.5, "r²SCAN+rVV10": 0.57, "optB88-vdW": 0.48, "RPBE": 0.26}}, "top_above_the_free_molecule_eV": {"covered": {"r²SCAN+rVV10": -0.84, "optB88-vdW": -0.55, "RPBE": 1.95, "signs": "differ, but only by RPBE's"}, "clean": {"rev-vdW-DF2": -2.88, "r²SCAN+rVV10": -3.05, "optB88-vdW": -2.86, "RPBE": -1.06}}, "entrance": "PET-MAD pressed the molecule through the layer onto the slab and lifted it off in several ways, and DFT relaxed only the highest point of the lowest one or two, with the height of its centre held and springs that keep its bonds from stretching far, which can raise it. A point whose layer then moved by over 0.8 Å is passed over, so the easiest way in may be lower. It lay 2.6 Å from the slab, and at -0.11 eV against the free molecule in rev-vdW-DF2. So no clear barrier over the gas was seen, but the potential may hide one further in. The layer moved by up to 0.7 Å in that relaxation, so a point further in may lie higher.", "rates": {"about": "By transition-state theory, at kT/h over the highest in free energy of the top and the two sides, with no tunnelling, diffusion or count of equivalent paths. Where two fragments meet, a constant is per site, and is to be multiplied by both coverages. The adsorbate's atoms vibrate harmonically on a rigid slab, with imaginary modes and those under 50 cm⁻¹ raised to that, which understates the entropy of what is loosely bound. They leave out the layer's own vibrations and the entropy of its arrangements. The products apart have no energy here, so no rise to them is counted.", "°C": [200, 300, 400], "forward": {"rev-vdW-DF2_zero_point_change_to_the_top_eV": 0.0, "rev-vdW-DF2_prefactor_over_the_top_at_300_°C_per_s": "2.4e+11", "log10_rate_constant_per_s": {"rev-vdW-DF2": [4.4, 5.6, 6.4], "r²SCAN+rVV10": [4.4, 5.6, 6.5], "optB88-vdW": [1.7, 3.4, 4.6], "RPBE": [-8.8, -5.3, -2.8], "range": [13.2, 10.9, 9.3], "range_without_RPBE": [2.7, 2.2, 1.9]}}, "from_the_gas": {"about": "Of an ideal gas that is trapped at every collision, and then either leaves or takes this step, on 15 sites a nm². It assumes a free way to where the path begins, which may be a ready hole in the layer, so the real chance may be orders of magnitude lower.", "collisions_per_site_and_s_at_10_Pa": [4800.0, 4300.0, 4000.0], "log10_chance_per_collision_if_the_way_in_is_free": {"rev-vdW-DF2": [-0.7, -1.6, -2.2], "r²SCAN+rVV10": [0.0, -0.2, -0.7], "optB88-vdW": [-1.4, -2.2, -2.8], "RPBE": [-28.1, -24.3, -21.5], "range": [28.1, 24.1, 20.8], "range_without_RPBE": [1.4, 2.0, 2.1]}}}, "in_rev-vdW-DF2": {"apart": {"MoO2Br2*": "O to 1 Si; Mo to a spectator's Cl (×2)"}, "along_the_path": {"top": {"eV_against_the_top_on_the_structures_mesh": 0.0, "parting_Mo1–Br3_Å": 3.15, "bonded": "Mo to 3 Mo and 2 Si; Br to 1 Mo; O to 1 Mo and 1 Si; O to 1 Si"}, "after": {"eV_against_the_top_on_the_structures_mesh": -0.34, "parting_Mo1–Br3_Å": 4.14, "bonded": "Mo to 3 Mo and 2 Si; Br to 1 Mo and 1 Si; O to 1 Mo and 1 Si; O to 1 Si"}}, "at_the_top": {"bonds_to_the_slab_Å": {"Mo1–Si(s)": [2.4, 2.78], "Mo1–Mo(s)": [2.78, 3.03, 3.12], "Br3–Mo(s)": [2.6], "O4–Si(s)": [1.7], "O4–Mo(s)": [2.18], "O5–Si(s)": [1.67]}, "own_bonds_Å": {"Mo1–Br2": 2.49, "Mo1–Br3": 3.15, "Mo1–O4": 2.02, "Mo1–O5": 1.92}, "bader_charge_e": -2.14, "bader_charges_e": {"Mo1": 1.24, "Br2": -0.39, "Br3": -0.39, "O4": -1.33, "O5": -1.27}, "work_function_eV": {"the_layer_alone": 5.65, "with_it": 5.97}, "wavenumbers_cm-1": "25i 26 77 107 115 129 167 193 246 263 350 458 557 603 637", "to_the_nearest_spectators_Å": ["O4–Cl(l) 2.96", "O5–Cl(l) 3.02", "O5–Cl(l) 3.13"], "structure_Å": "Mo1 0.00 0.00 1.03; Br2 0.08 0.28 3.50; Br3 -0.97 2.92 1.70; O4 -1.98 -0.42 0.97; O5 1.34 -1.34 1.35; Mo(s) -0.97 1.05 -1.75; Mo(s) 1.03 -0.34 -1.80; Mo(s) -1.37 -1.73 -0.66; Si(s) 1.07 1.84 -0.08; Si(s) 1.25 -2.24 -0.05; Mo(s) -0.69 3.72 -0.77; Si(s) -2.98 0.47 -0.07; Cl(l) -4.35 1.27 1.49; Cl(l) 2.47 -4.13 1.62; Cl(l) 4.22 -0.14 1.53"}}, "notes": ["MoO2Br2* is bound differently on the clean face (Mo to 3 Mo and 3 Si; Br to 1 Mo (×2); O to 1 Mo and 1 Si (×2)), so the two faces' values are of unlike states."], "doubts": ["Some of these results are doubtful; see the notes after them."], "notes_on_the_results": {"doubts": ["On PET-MAD 17 of 112 starts of MoO2Br2* on the clean face broke up, so it may split as it lands. Its state is only the lowest that stayed whole."]}, "run_times": ["a search for a fragment's layers with the learned potential PET-MAD (92 atoms): 3,029 s on 16 vCPUs (AMD EPYC).", "anneals by molecular dynamics, and relaxations with a learned potential, and not DFT (82 atoms): 42 s on one shared H100.", "relaxations with a learned potential, and not DFT (82 atoms): 2 s on one shared H100.", "rev-vdW-DF2 relaxation of a slab in our DFT code, 5 runs (82 atoms): 70 to 136 s each on 16 vCPUs (AMD EPYC).", "rev-vdW-DF2 single point on a slab in our DFT code, with a search for lower electronic states, 3 runs (82 to 87 atoms): 22 to 393 s each on 16 vCPUs (AMD EPYC).", "a search for a fragment's poses with the learned potential PET-MAD (77 atoms): 1,383 s on 16 vCPUs (AMD EPYC).", "a search for a step's saddles with the learned potential PET-MAD, 2 runs (77 to 87 atoms): 792 to 1,209 s each on 16 vCPUs (AMD EPYC).", "a search for a fragment's poses among spectators with the learned potential PET-MAD (87 atoms): 1,128 s on 16 vCPUs (Intel Xeon).", "rev-vdW-DF2 search for a saddle and its ends in our DFT code, with the learned potential PET-MAD choosing the steps (87 atoms): 1,953 s on 16 vCPUs (Intel Xeon).", "r²SCAN+rVV10 single point on a slab in our DFT code, with a search for lower electronic states, 2 runs (82 to 87 atoms): 168 to 192 s each on 16 vCPUs (AMD EPYC).", "optB88-vdW single point on a slab in our DFT code, with a search for lower electronic states, 2 runs (82 to 87 atoms): 45 to 61 s each on 16 vCPUs (AMD EPYC).", "RPBE single point on a slab in our DFT code, with a search for lower electronic states, 2 runs (82 to 87 atoms): 46 to 91 s each on 16 vCPUs (AMD EPYC, Intel Xeon).", "rev-vdW-DF2 force constants of an adsorbate by finite differences in our DFT code (87 atoms): 417 s on 16 vCPUs (AMD EPYC)."]}